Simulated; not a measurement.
{"formula": "LaMgCu2", "space_group": "P6_3/mmc", "property": "surface energy and work function", "of": {"face": "(1 0 -1 0)", "termination": "half a plane of Mg, with LaCu2 at 1.31 Å beneath it as cut"}, "method": {"name": "r²SCAN on a slab", "program": "dft", "known_error": "In our r²SCAN tests, work functions were 0.2 eV too low on average and up to 0.7 (37 faces of 16 crystals), and five elements' mean surface energies within 21% of measurement; compounds' are untested."}, "notes": ["The slab was started in the crystal's magnetic order, and no other was tried at the face.", "The surface stress is rough: in our test on one face of a metal, it went from 0.8 to 1.9 N/m with the mesh and the thickness.", "The cut leaves half of one plane on each side, and a face that ends in a whole plane can have very different values.", "The cut breaks 14.2 La–Mg (3.51 Å), 14.2 Mg–Cu (2.69 Å), 9.5 La–Cu (3.17 Å) and 4.7 Cu–Cu (2.86 Å) bonds per nm², for the two new faces together.", "The slab is bare and stoichiometric. A learned potential (PET-OMat) chose its cut and starting positions, from which r²SCAN relaxed it. A reconstruction may have been missed, and no other thickness was tried."], "caution": "The crystal's structure or ground state is in some doubt; see the notes after the results.", "values": {"surface_energy_J_per_m2": 1.11, "work_function_eV": 3.26, "tensile_surface_stress_averaged_over_directions_N_per_m": 1.6, "outer_atoms_move_out_from_slab_middle_A": {"Mg": -0.07}}, "structure": {"cell": {"a": 4.555, "c": 9.288}, "sites": [["La", "2c", "1/3", "2/3", 0.25], ["Mg", "2a", 0, 0, 0], ["Cu", "4f", "1/3", "2/3", 0.5601]], "relaxed_in": "r²SCAN", "starting_structure": "a calculated one from the Materials Project", "slab": {"atoms": 48, "thickness_A": 11.8, "surface_cell": {"a": 9.29, "b": 9.11, "gamma": 90.0}}}, "ground_state": {"method": "r²SCAN", "program": "dft", "energy_above_hull_meV_per_atom": 29, "magnetic_order": "none"}, "notes_on_the_results": {"notes": ["Another cut of this face gives 1.11 J/m², as the mean of its two sides.", "The remaining notes are on the crystal's structure and ground state.", "Learned potentials relaxed some other structures of this formula and put them higher, and DFT didn't calculate them, so one may still be lower.", "No moments are counted, by the atomic spheres and the net moment, but the run that gives the ground state's energy is spin-polarised, which the real crystal may not be. Its spin density's absolute value adds up to 0.09 μB per atom. Other results here may be for a state without spin."]}, "run_times": {"this_property": ["The learned potential PET-OMat, first guess at the structure, which DFT may not use (8 atoms): 13 s on 4 vCPUs (AMD EPYC).", "The learned potential PET-OMat, screening and relaxations of candidate slabs, 3 runs (at most 96 atoms): from 46 s (1 face) to 3.6 min (13 faces) on 16 vCPUs (Intel Xeon), summing to 5.2 min.", "r²SCAN relaxation in a fixed cell, 5 runs (spin-polarised, cell with vacuum): from 46 s (16 atoms, 64 k-points, 4 steps) to 12 min (48 atoms, 16 k-points, 9 steps) on 16 vCPUs (AMD EPYC), summing to 30 min.", "r²SCAN single point, 10 runs (spin-polarised): from 26 s (8 atoms, 1,008 k-points) to 14 min (24 atoms, 72 k-points, cell with vacuum) on 16 vCPUs (AMD EPYC), summing to 45 min.", "Together these used 21 vCPU-hours.", "These runs were for 5 cuts of its faces together."]}}